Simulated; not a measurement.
{"formula": "Mn3CuN", "space_group": "Pm-3m", "property": "orbital make-up of the electronic states", "method": {"name": "r²SCAN, with Löwdin's projections of the states", "program": "our DFT code", "known_error": "In our tests on 61 crystals, our DFT code and VASP agreed within 0.05 eV on a centre and 1 point on a share nine times in ten, but another choice of orbitals often changes a share by 10 to 60% of itself, and typically moves a centre by 0.1 eV, or by 0.3 for an early metal's d and 0.7 for a metal's p."}, "notes": ["Our DFT code projects the states on free atoms' orbitals, made orthogonal by Löwdin's method, and our own script averages over energy, so counts and shares are approximate.", "A shell's centre is the mean energy of the middle 80% of its filled states, over all its element's atoms, and its marks are the means around their 10% and 90% points. Its count includes its share of the bonds, so a formally empty shell has one too.", "What a shell has below the lowest energy that is counted, as in the 2s bands of N, O and F, is left out, so its count can be short.", "Energies are from the Fermi level, and states are counted down to −12 eV. A shell may have gaps between its marks, so its centre is a mean and needn't be a level. Weight in a distant band can pull a mark far out, and the centre too.", "Densities of states are of both spins, and are converged to about 5%, except beside narrow peaks and in dips. Those at the Fermi level are averaged over about 0.1 eV, so beside a steep edge they take in its tail.", "The rest of the states lies in shells that aren't named, such as most elements' outer s, or in no orbital, as between the atoms. Most metals' empty p shells aren't projected on, so their neighbours' counts and shares take in part of that weight.", "The remaining notes are on the crystal's structure and ground state.", "r²SCAN can give a metal moments that are too large, or that the real one lacks, and can choose the wrong order.", "r²SCAN's large moments on Mn made several metals' volumes over 5% too large in our tests."], "caution": "The crystal's structure or ground state is in some doubt; see the notes after the results.", "values": {"filled_shells": {"Mn 3d": {"electrons_per_atom": 5.6, "centre_eV": -2.85, "lower_mark_eV": -5.4, "upper_mark_eV": -1.0}, "Cu 3d": {"electrons_per_atom": 9.7, "centre_eV": -3.02, "lower_mark_eV": -3.9, "upper_mark_eV": -2.2}, "N 2p": {"electrons_per_atom": 4.4, "centre_eV": -6.21, "lower_mark_eV": -7.8, "upper_mark_eV": -2.7}}, "states_at_the_fermi_level_per_eV_per_atom": 0.29, "mean_states_per_eV_per_atom_in_ranges_from_the_fermi_level": {"−1.5 to 0 eV": 0.56, "−0.3 to 0 eV": 0.27, "0 to 0.3 eV": 0.28, "0 to 1.5 eV": 0.52}, "shares_at_the_fermi_level_percent": {"Mn 3d": 68, "N 2p": 9, "Cu 3d": 5, "the rest": 17}, "states_at_the_fermi_level_per_eV_per_atom_of_its_element": {"Mn 3d": 0.33, "Cu 3d": 0.076, "N 2p": 0.13}}, "structure": {"cell": {"a": 3.936}, "sites": [["Mn", "3c", 0, 0.5, 0.5], ["Cu", "1a", 0, 0, 0], ["N", "1b", 0.5, 0.5, 0.5]], "relaxed_in": "r²SCAN", "starting_structure": "a calculated one from the Materials Project"}, "ground_state": {"method": "r²SCAN", "program": "our DFT code", "energy_above_hull_meV_per_atom": 24, "magnetic_order": "ferromagnetic", "kind_of_order_is_decided_in_this_method": false}, "notes_on_the_results": {"notes": ["Within 1.5 eV of the Fermi level the density of states, per eV and atom and averaged over about 0.1 eV, is highest (1.14) at +1.35 eV. Within 1.5 eV of the Fermi level it is lowest (0.25) at +0.25 eV.", "The remaining notes are on the crystal's structure and ground state.", "Learned potentials relaxed some other structures of this formula and put them higher, and DFT didn't calculate them, so one may still be lower.", "The magnetic order is undecided, since the lowest states are too close to rank with confidence."]}, "run_times": {"this_property": ["Our DFT code, r²SCAN single point with density of states (5 atoms, 9×9×9 k-mesh, 17×17×17 k-mesh for the density of states, spin-polarised): 32 s on 4 vCPUs (Intel Xeon)."]}}